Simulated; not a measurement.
{"formula": "LiCuP2O6", "space_group": "C2/c", "property": "refractive index and optical absorption", "method": {"name": "r²SCAN by independent particles, moved to HSE06's gap, without excitons, local fields, phonons or spin–orbit coupling", "program": "dft", "known_error": "In our tests on 54 crystals with direct gaps over 1.2 eV, it missed the refractive index measured below the gap by 3% on average, while Abbe numbers were about a quarter too high, and absorption near the edge was often only half the measured."}, "notes": ["The remaining notes are on the crystal's structure and ground state.", "r²SCAN binds monovalent Cu in oxides too weakly against divalent Cu and the metal, by about 0.1 eV for each Cu atom in our test against measurement. So it makes Cu₂O unstable against CuO and Cu, though the real one is stable.", "r²SCAN puts Cu's and Ag's filled d levels too high, so such a compound's gap is typically 0.8 to 1.5 eV too narrow, and can close."], "caution": "The crystal's structure or ground state is in some doubt; see the notes after the results.", "values": {"refractive_index_at_long_wavelengths": 1.63, "electronic_permittivity": 2.66, "refractive_index_at_589_nm": 1.65, "refractive_index_at_589_nm_by_polarisation": {"nearly perpendicular to the ab plane": 1.63, "along b": 1.66, "at 10° from a": 1.66}, "birefringence_at_long_wavelengths": 0.026, "birefringence_at_589_nm": 0.028, "abbe_number": 57, "onset_of_direct_absorption_at_1_per_μm_eV": 4.83, "onset_above_band_gap_eV": 0.75, "onset_of_direct_absorption_at_10_per_μm_eV": 7.09, "direct_absorption_at_589_nm_per_μm": 0, "efficiency_of_an_ideal_solar_cell_0.5_μm_thick_by_direct_absorption_percent": 0.0}, "structure": {"cell": {"a": 10.274, "b": 10.638, "c": 4.702, "beta": 111.28}, "sites": [["Li", "4e", 0, 0.2301, 0.25], ["Cu", "4e", 0, 0.9023, 0.25], ["P", "8f", 0.2134, 0.4143, 0.7431], ["O", "8f", 0.1213, 0.3081, 0.6009], ["O", "8f", 0.1304, 0.1061, 0.1516], ["O", "8f", 0.1748, 0.4646, 0.0228]], "relaxed_in": "r²SCAN", "starting_structure": "a calculated one from the Materials Project"}, "ground_state": {"method": "r²SCAN", "program": "dft", "energy_above_hull_meV_per_atom": 69, "magnetic_order": "none"}, "notes_on_the_results": {"notes": ["Every transition is moved up by 1.55 eV, which makes the least direct gap 4.27 eV, as in HSE06. The band gap in HSE06 is 4.08 eV, and without phonons nothing is absorbed between the two.", "The transition across r²SCAN's least direct gap, at Γ, is forbidden or nearly so: its Kane energy 2|p|²/m is under 0.01 eV. No transition at that point up to 3.0 eV higher has a mean Kane energy of 1 eV.", "Direct absorption that is under 1 per μm, but can still matter in a thick piece, begins at the least direct gap of 4.27 eV.", "Some polarisation reaches 1 per μm at 4.71 eV, and at 6.59 eV all of them do, a spread of 1.88 eV. The first polarisation lies along b and the last at 49° from c, 90° apart.", "Up to 11 eV, the mean ε₂, smoothed by 0.1 eV, has peaks of 1.1 at 7.3 eV and 1.3 at 8.1 eV.", "The onsets share the error of HSE06's gap. In our tests on crystals other than halides to which it gave 4 to 6 eV, HSE06 missed 14 measured band gaps by 0.4 eV on average, nearly always too narrow, and 28 edges of absorption by as much, either way.", "The remaining notes are on the crystal's structure and ground state.", "Learned potentials relaxed some other structures of this formula and put them higher, and DFT didn't calculate them, so one may still be lower."]}, "run_times": {"this_property": ["HSE06 single point with band energies (20 atoms, 36 k-points, bands at 4 k-points): 31 s on 16 vCPUs (Intel Xeon).", "r²SCAN single point with independent-particle optics (20 atoms, 81 k-points, 123 bands, k·p interpolation between the k-points): 2.1 min on 4 vCPUs (Intel Xeon).", "r²SCAN single point with independent-particle optics (20 atoms, 81 k-points, 1 k-point for the optics, 31 empty bands): 40 s on 4 vCPUs (Intel Xeon).", "Together these used 20 vCPU-minutes."]}}